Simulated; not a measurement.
{"material": "amorphous SiO₂/largely crystalline HfO₂ with an oxide layer of 75% P and 25% Sr", "family": "dipole layers between amorphous silica and largely crystalline hafnia", "design": {"dopant": "Sr", "codopant": "P", "share": 75}, "added_cations_1e14_per_cm2": {"P": 5.44, "Sr": 1.81}, "method": "Learned potentials made this structure. NEP89 quenched the two films, and PET-MAD relaxed them, and then, with every mass set to 25 u, melted the middle of the stack at 5000 K, held it at 3200 K for 4.5 ps, cooled it to 1400 K in 9 ps and then to 100 K, and relaxed it. r²SCAN at 500 eV (PAW, Γ point, dipole correction) then relaxed it for up to 12 steps, towards 0.12 eV/Å. Atoms tagged 0 stayed where the potentials put them, and those tagged 2 moved as one body. The undoped stacks' and crystalline oxides' values were calculated beforehand in the DFT code, with the same PAW files. A threshold shift is the vacuum step of a blank, which is the same stack with a layer of HfO₂, less this stack's. In trials with P alone, no chain of bonds joined the silica to the hafnia in 3 of 16 cells. The shift of such a cell is that of two separate faces with the oxide between them, and not of a bonded gate stack.", "check_against_measurements": "This method missed its check: for six elements, differences between mean shifts were 0.32 V off, where 0.25 was allowed and predicting no change gives 0.44. That supports a large change's direction, and not its size. The other quantities are unchecked. No measured shift was compared for P. Measured with Sr alone, in other stacks: the most negative of five caps of unknown dose (Kirsch et al., Applied Physics Letters, 2008), whose shifts were 0.25 to 0.6 V in size (Sivasubramani et al., VLSI Symposium 2007).", "limits": "There is no silicon channel, gate metal or fixed charge, and the layer was put at the interface by hand. The potentials have no explicit long-range electrostatics. PET-MAD's energies favour large dipoles more than r²SCAN's do, so it probably exaggerates differences between layers. The slab's free faces can set its gap. The melt's height is fixed by an assumed volume for each oxide, which the added thickness mostly repeats.", "note": "This is one small glass. Its step scatters from glass to glass by 0.6 to 1.2 V, depending on the layer, so only the mean of many is a prediction. A state's shares are as the DFT code divides it among the atoms, and another division would give other shares.", "zero_of_the_shifts": "The blank only adds HfO₂ to HfO₂, which should shift nothing, yet its vacuum step lies 0.26 ± 0.05 V from that of the stack with no layer, for an unknown cause. So the zero of these shifts is unsure by about that much, and those from the blank were mostly more negative than the measured ones.", "threshold_shift_of_all_cells_V": {"mean": -0.526, "standard_error": 0.096, "cells": 126, "mean_from_the_stack_with_no_layer": -0.262}, "r2SCAN": {"vacuum_step_hafnia_less_silica_eV": -0.752, "slab_gap_eV": 3.853, "highest_filled_state_shares": {"O": 0.95, "Si": 0.0, "Hf": 0.01, "P": 0.04, "Sr": 0.0}, "lowest_empty_state_shares": {"O": 0.39, "Si": 0.0, "Hf": 0.61, "P": 0.0, "Sr": 0.0}, "threshold_shift_V": -0.874, "largest_force_left_eV_per_angstrom": 0.081, "dopants": {"P": {"effective_coordination_number": 3.9, "oxygen_bond_angstrom": 1.536, "share_of_its_oxygens_on_Si": 0.17, "share_of_its_oxygens_on_Hf": 0.57}, "Sr": {"effective_coordination_number": 5.39, "oxygen_bond_angstrom": 2.518, "share_of_its_oxygens_on_Si": 0.33, "share_of_its_oxygens_on_Hf": 0.22}}, "Si_O_Si_bridges": 45, "oxygens_on_one_Si": 6, "O_O_bonds": 0}, "structure_from_the_learned_potentials": {"cell_angstrom": [10.5, 10.5, 30.0], "elements": "O Si O O O O O O O O O O O Si Si Si O O Si Si O O O O Si Si O Si Si O Si O Si O O O O Si O Si Si O O O Si O O O O O Si O O O O O O O Si O Si O Si O O Si Si Si Si O O O O Hf O O O Hf O O O Hf O O Hf O O Hf Hf O O Hf O O O O Hf O O O O Hf Hf O Hf O Hf Hf O Hf O O O Hf O O Hf O O Hf O O O Hf Hf O Hf O O O O Hf Hf O O Hf O O O O O Hf O O O P O O P O O O O O O O Sr P P P P O O O O O O O Sr", "tags": "1001100011101111001100100000111001101100011111010110100111100001110011001211212221112211222111111221212222212112122211212211211122122112211122211111111111111111111111111", "positions_angstrom": [[4.135, 5.632, 17.314], [8.002, 7.991, 6.266], [7.133, 3.147, 7.637], [7.985, 6.533, 9.769], [0.034, 7.716, 12.946], [8.863, 3.274, 5.729], [6.727, 7.056, 5.879], [1.797, 2.548, 8.716], [1.582, 8.542, 9.073], [2.229, 6.578, 13.17], [3.625, 7.909, 10.276], [3.029, 1.208, 6.802], [0.423, 0.462, 9.538], [0.378, 9.325, 12.864], [6.192, 0.606, 11.227], [0.879, 6.452, 12.317], [7.755, 9.486, 5.604], [6.931, 1.698, 5.38], [3.041, 5.262, 13.64], [4.553, 1.999, 13.195], [6.109, 5.636, 8.012], [7.339, 0.576, 7.74], [0.458, 2.826, 10.887], [2.779, 5.827, 8.618], [5.842, 5.8, 6.425], [6.678, 1.872, 8.507], [9.803, 2.257, 8.185], [6.895, 0.259, 6.182], [4.776, 8.837, 9.577], [0.123, 4.969, 12.487], [0.953, 3.536, 12.312], [10.271, 7.116, 8.397], [10.006, 3.238, 6.866], [4.846, 0.89, 12.068], [7.15, 4.892, 12.848], [5.298, 10.439, 6.184], [5.702, 5.408, 10.691], [5.686, 4.817, 12.253], [10.113, 4.796, 7.312], [2.876, 5.554, 7.018], [8.895, 7.682, 9.055], [5.079, 3.295, 12.374], [6.841, 1.692, 10.15], [5.758, 9.763, 10.481], [0.552, 9.425, 9.971], [1.158, 9.503, 11.474], [8.03, 8.326, 7.851], [2.475, 4.055, 12.589], [1.516, 6.285, 6.433], [3.451, 10.309, 16.57], [1.611, 1.292, 14.292], [4.183, 9.732, 8.35], [4.597, 5.59, 13.234], [0.881, 2.665, 6.217], [4.234, 6.1, 6.294], [9.532, 8.804, 10.042], [1.187, 10.244, 13.937], [2.627, 5.003, 15.162], [2.328, 7.155, 9.618], [3.01, 3.944, 6.824], [10.464, 6.344, 6.973], [6.355, 4.455, 5.61], [4.367, 0.51, 7.387], [1.314, 6.552, 10.748], [0.6, 2.401, 13.497], [6.384, 6.257, 9.475], [2.219, 2.569, 7.136], [7.271, 3.165, 6.024], [0.434, 2.057, 9.403], [5.803, 7.713, 9.152], [9.401, 7.14, 5.967], [5.075, 1.674, 8.29], [9.273, 9.784, 18.619], [9.138, 10.199, 24.192], [4.188, 7.597, 20.707], [0.462, 10.085, 20.433], [5.638, 8.736, 22.799], [9.269, 6.081, 20.505], [2.138, 0.958, 22.612], [2.138, 3.484, 22.8], [7.388, 0.993, 24.568], [7.271, 3.191, 19.264], [3.943, 0.116, 21.065], [3.952, 5.128, 20.982], [7.387, 7.617, 23.088], [3.886, 6.243, 24.56], [7.313, 7.309, 20.901], [5.833, 0.468, 20.63], [2.138, 10.201, 24.193], [3.889, 9.051, 24.62], [9.136, 0.953, 22.609], [7.548, 8.574, 19.037], [7.428, 2.054, 21.001], [3.229, 2.582, 20.644], [5.336, 9.337, 19.396], [1.292, 7.011, 17.877], [8.32, 0.588, 17.03], [3.888, 0.993, 24.563], [2.138, 8.734, 22.801], [6.08, 6.803, 18.595], [5.638, 6.21, 22.607], [4.018, 2.916, 18.659], [3.888, 2.368, 23.093], [9.138, 3.479, 22.804], [5.638, 4.952, 24.189], [7.385, 3.803, 24.618], [3.886, 7.619, 23.09], [2.166, 4.404, 20.782], [7.387, 9.051, 24.615], [2.019, 5.396, 17.111], [5.614, 1.734, 19.154], [0.389, 3.8, 24.618], [7.566, 4.759, 20.521], [5.639, 10.202, 24.192], [9.139, 8.73, 22.8], [0.385, 6.241, 24.568], [9.304, 0.733, 20.42], [7.137, 9.6, 17.367], [9.141, 6.203, 22.608], [2.15, 0.712, 20.484], [2.132, 6.207, 22.61], [3.888, 3.802, 24.618], [2.467, 4.256, 18.751], [0.422, 8.492, 19.004], [0.387, 7.614, 23.094], [3.058, 1.699, 13.702], [5.753, 5.818, 20.488], [2.604, 9.203, 19.555], [0.388, 9.05, 24.62], [7.387, 6.244, 24.56], [7.615, 9.96, 20.554], [2.137, 4.951, 24.192], [7.387, 2.366, 23.094], [9.116, 7.27, 18.841], [0.256, 4.838, 20.511], [0.388, 2.365, 23.092], [5.638, 3.485, 22.798], [8.959, 4.844, 15.505], [6.278, 3.997, 15.462], [0.441, 2.047, 20.972], [5.64, 0.959, 22.611], [9.138, 4.95, 24.192], [0.386, 0.991, 24.564], [8.603, 1.673, 18.748], [7.308, 0.509, 12.453], [2.197, 0.389, 17.06], [1.572, 1.399, 15.922], [1.03, 9.989, 17.472], [9.384, 3.968, 16.688], [5.495, 1.839, 14.545], [8.484, 4.219, 17.927], [5.571, 7.39, 16.21], [3.92, 7.861, 18.137], [0.341, 4.295, 17.039], [5.521, 4.221, 19.09], [4.382, 2.763, 16.656], [7.163, 6.411, 14.769], [3.996, 8.57, 19.541], [5.708, 2.681, 15.892], [8.026, 10.056, 13.526], [4.98, 6.876, 17.46], [0.206, 7.536, 20.882], [7.41, 8.724, 13.693], [2.462, 1.331, 18.369], [8.236, 0.395, 14.798], [6.713, 1.877, 16.737], [9.417, 10.023, 12.804], [9.289, 2.485, 16.23], [8.292, 3.034, 13.958]]}, "structure_after_r2SCAN": {"cell_angstrom": [10.5, 10.5, 30.0], "elements": "O Si O O O O O O O O O O O Si Si Si O O Si Si O O O O Si Si O Si Si O Si O Si O O O O Si O Si Si O O O Si O O O O O Si O O O O O O O Si O Si O Si O O Si Si Si Si O O O O Hf O O O Hf O O O Hf O O Hf O O Hf Hf O O Hf O O O O Hf O O O O Hf Hf O Hf O Hf Hf O Hf O O O Hf O O Hf O O Hf O O O Hf Hf O Hf O O O O Hf Hf O O Hf O O O O O Hf O O O P O O P O O O O O O O Sr P P P P O O O O O O O Sr", "tags": "1001100011101111001100100000111001101100011111010110100111100001110011001211212221112211222111111221212222212112122211212211211122122112211122211111111111111111111111111", "positions_angstrom": [[4.128, 5.76, 16.927], [8.002, 7.991, 6.266], [7.133, 3.147, 7.637], [7.958, 6.577, 9.787], [0.064, 7.831, 12.901], [8.863, 3.274, 5.729], [6.727, 7.056, 5.879], [1.797, 2.548, 8.716], [1.62, 8.562, 8.951], [2.266, 6.673, 13.041], [3.632, 7.929, 10.261], [3.029, 1.208, 6.802], [0.44, 0.478, 9.514], [0.43, 9.422, 12.718], [6.2, 0.604, 11.132], [0.881, 6.564, 12.246], [7.755, 9.486, 5.604], [6.931, 1.698, 5.38], [3.048, 5.307, 13.416], [4.544, 2.018, 12.982], [6.109, 5.636, 8.012], [7.339, 0.576, 7.74], [0.364, 2.928, 10.782], [2.779, 5.827, 8.618], [5.842, 5.8, 6.425], [6.678, 1.872, 8.507], [9.803, 2.257, 8.185], [6.895, 0.259, 6.182], [4.789, 8.841, 9.557], [0.107, 5.096, 12.383], [0.931, 3.678, 12.146], [10.271, 7.116, 8.397], [10.006, 3.238, 6.866], [4.804, 0.898, 11.861], [7.177, 4.946, 12.595], [5.298, 10.439, 6.184], [5.613, 5.447, 10.576], [5.683, 4.835, 12.104], [10.113, 4.796, 7.312], [2.876, 5.554, 7.018], [8.895, 7.682, 9.055], [5.091, 3.313, 12.184], [6.876, 1.721, 10.118], [5.846, 9.726, 10.417], [0.6, 9.429, 9.882], [1.273, 9.484, 11.357], [8.03, 8.326, 7.851], [2.468, 4.182, 12.29], [1.516, 6.285, 6.433], [3.369, 10.416, 16.135], [1.597, 1.456, 14.076], [4.183, 9.732, 8.35], [4.61, 5.612, 13.076], [0.881, 2.665, 6.217], [4.234, 6.1, 6.294], [9.577, 8.817, 9.996], [1.161, 10.402, 13.777], [2.584, 4.933, 14.887], [2.344, 7.189, 9.57], [3.01, 3.944, 6.824], [10.464, 6.344, 6.973], [6.355, 4.455, 5.61], [4.367, 0.51, 7.387], [1.283, 6.644, 10.671], [0.585, 2.553, 13.318], [6.371, 6.299, 9.44], [2.219, 2.569, 7.136], [7.271, 3.165, 6.024], [0.422, 2.069, 9.378], [5.776, 7.726, 9.044], [9.401, 7.14, 5.967], [5.075, 1.674, 8.29], [9.285, 9.906, 18.279], [9.141, 10.347, 23.753], [4.225, 7.737, 20.23], [0.493, 10.211, 20.052], [5.641, 8.883, 22.36], [9.261, 6.199, 20.072], [2.141, 1.106, 22.173], [2.142, 3.631, 22.361], [7.392, 1.14, 24.129], [7.291, 3.314, 18.861], [3.96, 0.149, 20.649], [3.939, 5.268, 20.512], [7.39, 7.764, 22.65], [3.89, 6.391, 24.121], [7.309, 7.444, 20.454], [5.846, 0.571, 20.218], [2.142, 10.348, 23.754], [3.892, 9.199, 24.181], [9.139, 1.1, 22.17], [7.561, 8.691, 18.623], [7.442, 2.178, 20.584], [3.282, 2.686, 20.28], [5.356, 9.493, 18.914], [1.312, 7.151, 17.483], [8.44, 0.67, 16.701], [3.892, 1.141, 24.124], [2.142, 8.881, 22.362], [6.096, 6.933, 18.128], [5.642, 6.357, 22.168], [4.058, 3.044, 18.309], [3.891, 2.516, 22.654], [9.141, 3.626, 22.365], [5.641, 5.1, 23.75], [7.388, 3.95, 24.18], [3.89, 7.767, 22.651], [2.16, 4.517, 20.376], [7.39, 9.198, 24.176], [2.017, 5.5, 16.783], [5.642, 1.863, 18.775], [0.393, 3.948, 24.18], [7.573, 4.894, 20.104], [5.642, 10.349, 23.753], [9.143, 8.878, 22.362], [0.389, 6.389, 24.13], [9.334, 0.863, 20.034], [7.23, 9.671, 16.915], [9.145, 6.35, 22.169], [2.183, 0.806, 20.087], [2.136, 6.355, 22.171], [3.892, 3.95, 24.179], [2.469, 4.334, 18.363], [0.433, 8.611, 18.616], [0.391, 7.761, 22.655], [3.028, 1.821, 13.439], [5.749, 5.96, 20.046], [2.614, 9.326, 19.087], [0.392, 9.197, 24.181], [7.391, 6.392, 24.121], [7.616, 10.088, 20.138], [2.141, 5.099, 23.753], [7.39, 2.513, 22.655], [9.127, 7.385, 18.406], [0.268, 4.993, 20.068], [0.392, 2.512, 22.654], [5.641, 3.633, 22.359], [9.025, 4.933, 15.114], [6.344, 3.983, 15.083], [0.469, 2.197, 20.537], [5.644, 1.107, 22.172], [9.141, 5.098, 23.753], [0.389, 1.138, 24.125], [8.669, 1.824, 18.378], [7.307, 0.563, 12.345], [2.179, 0.539, 16.718], [1.57, 1.639, 15.684], [0.965, 10.185, 17.101], [9.407, 4.078, 16.323], [5.505, 1.789, 14.292], [8.459, 4.364, 17.513], [5.536, 7.475, 15.73], [3.947, 8.02, 17.668], [0.336, 4.416, 16.733], [5.547, 4.356, 18.67], [4.444, 2.833, 16.326], [7.268, 6.492, 14.467], [4.019, 8.721, 19.076], [5.769, 2.694, 15.58], [8.145, 10.11, 13.299], [4.978, 7.006, 17.011], [0.201, 7.67, 20.454], [7.575, 8.763, 13.463], [2.524, 1.428, 18.022], [8.435, 0.441, 14.547], [6.78, 1.923, 16.428], [9.48, 10.128, 12.479], [9.318, 2.596, 15.88], [8.33, 3.091, 13.632]]}, "run_times": ["melt and quench of 2 cells with the learned potential PET-MAD, 64 runs (169 atoms): 3,320 to 8,867 s each on 4 vCPUs (AMD EPYC).", "r²SCAN relaxation, 127 runs (169 atoms): 142 to 1,340 s each on 16 vCPUs (AMD EPYC, Intel Xeon).", "HSE06 single point, 4 runs (169 atoms): 420 to 1,516 s each on 16 vCPUs (AMD EPYC, Intel Xeon)."]}